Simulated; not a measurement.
{"formula": "W3MoSe2S6", "space_group": "P-6m2", "property": "infrared spectrum", "method": {"name": "r²SCAN+rVV10, from the harmonic vibrations at Γ and the Born charges, with the response to a field in r²SCAN", "program": "dft", "known_error": "In our tests of r²SCAN on 200 measured infrared and Raman lines of 41 crystals, half of the frequencies were within 1.6% and nine in ten within 7%, soft ones worst, but no intensity was compared with a measurement."}, "notes": ["By symmetry, the optical modes are 5A1′ + 5E″, seen in Raman spectra alone; 6A2″, seen in infrared spectra alone; and 6E′, seen in both Raman and infrared spectra.", "Only a few kinds of bond are examined in naming a mode's motion, so it may also stretch others.", "The lines are at their harmonic, transverse frequencies. Stability away from Γ wasn't calculated. Intensities are areas, averaged over directions and for a mole of the formula as it's written. A relative one has the largest as 100, and is null where symmetry forbids the line. Brackets give the direction of the field that is absorbed. Only the main shares of the kinetic energy are given.", "The values leave out spin–orbit coupling.", "The remaining notes are on the crystal's structure and ground state.", "With spin–orbit coupling a gap in r²SCAN+rVV10 is usually too narrow, so it needn't be nearer the real one than the gap without."], "caution": "Some of these results are doubtful; see the notes after them.", "structure": {"cell": {"a": 3.202, "c": 25.292}, "sites": [["W", "1a", 0, 0, 0], ["W", "2h", "1/3", "2/3", 0.2546], ["Mo", "1b", 0, 0, 0.5], ["Se", "2h", "1/3", "2/3", 0.0673], ["S", "2g", 0, 0, 0.1932], ["S", "2g", 0, 0, 0.3159], ["S", "2h", "1/3", "2/3", 0.4389]], "relaxed_in": "r²SCAN+rVV10", "starting_structure": "a calculated one from the Alexandria database"}, "values": {"infrared_active_lines": 12, "strongest_line_cm-1": 379, "its_intensity_km_per_mol": 35.6, "total_intensity_km_per_mol": 95.2, "highest_polar_longitudinal_frequency_cm-1": 468, "lines": [{"frequency_cm-1": 18, "symmetry": "E″", "relative_intensity": null, "raman_active": true, "kinetic_energy": "W 74%, S 26%"}, {"frequency_cm-1": 18, "symmetry": "E′ (⊥ c)", "relative_intensity": 0, "raman_active": true, "kinetic_energy": "W 39%, Se 27%, Mo 19%"}, {"frequency_cm-1": 26, "symmetry": "E′ (⊥ c)", "relative_intensity": 0, "raman_active": true, "kinetic_energy": "W 34%, Mo 31%, S 31%"}, {"frequency_cm-1": 31, "symmetry": "A2″ (∥ c)", "relative_intensity": 0, "raman_active": false, "kinetic_energy": "W 41%, Se 27%, Mo 17%"}, {"frequency_cm-1": 31, "symmetry": "A1′", "relative_intensity": null, "raman_active": true, "kinetic_energy": "W 75%, S 25%"}, {"frequency_cm-1": 47, "symmetry": "A2″ (∥ c)", "relative_intensity": 0, "raman_active": false, "kinetic_energy": "Mo 34%, W 32%, S 31%"}, {"frequency_cm-1": 178, "symmetry": "E″", "relative_intensity": null, "raman_active": true, "kinetic_energy": "Se 100%"}, {"frequency_cm-1": 253, "symmetry": "E′ (⊥ c)", "relative_intensity": 89, "raman_active": true, "kinetic_energy": "Se 54%, W 46%"}, {"frequency_cm-1": 255, "symmetry": "A1′", "relative_intensity": null, "raman_active": true, "kinetic_energy": "Se 100%"}, {"frequency_cm-1": 283, "symmetry": "E″", "relative_intensity": null, "raman_active": true, "kinetic_energy": "S 100%", "motion": "stretches Mo–S"}, {"frequency_cm-1": 294, "symmetry": "E′ (⊥ c)", "relative_intensity": 0, "raman_active": true, "kinetic_energy": "S 100%", "motion": "stretches W–S"}, {"frequency_cm-1": 294, "symmetry": "E″", "relative_intensity": null, "raman_active": true, "kinetic_energy": "S 100%", "motion": "stretches W–S"}, {"frequency_cm-1": 317, "symmetry": "A2″ (∥ c)", "relative_intensity": 6, "raman_active": false, "kinetic_energy": "Se 54%, W 46%"}, {"frequency_cm-1": 351, "symmetry": "E′ (⊥ c)", "relative_intensity": 35, "raman_active": true, "kinetic_energy": "S 74%, W 26%", "motion": "stretches W–S"}, {"frequency_cm-1": 351, "symmetry": "E″", "relative_intensity": null, "raman_active": true, "kinetic_energy": "S 74%, W 26%", "motion": "stretches W–S"}, {"frequency_cm-1": 379, "symmetry": "E′ (⊥ c)", "relative_intensity": 100, "raman_active": true, "kinetic_energy": "S 60%, Mo 40%", "motion": "stretches Mo–S"}, {"frequency_cm-1": 411, "symmetry": "A1′", "relative_intensity": null, "raman_active": true, "kinetic_energy": "S 100%", "motion": "stretches Mo–S"}, {"frequency_cm-1": 422, "symmetry": "A2″ (∥ c)", "relative_intensity": 0, "raman_active": false, "kinetic_energy": "S 100%", "motion": "stretches W–S"}, {"frequency_cm-1": 422, "symmetry": "A1′", "relative_intensity": null, "raman_active": true, "kinetic_energy": "S 100%", "motion": "stretches W–S"}, {"frequency_cm-1": 434, "symmetry": "A2″ (∥ c)", "relative_intensity": 19, "raman_active": false, "kinetic_energy": "S 75%, W 25%", "motion": "stretches W–S"}, {"frequency_cm-1": 435, "symmetry": "A1′", "relative_intensity": null, "raman_active": true, "kinetic_energy": "S 75%, W 25%", "motion": "stretches W–S"}, {"frequency_cm-1": 468, "symmetry": "A2″ (∥ c)", "relative_intensity": 17, "raman_active": false, "kinetic_energy": "S 61%, Mo 39%", "motion": "stretches Mo–S"}]}, "ground_state": {"method": "r²SCAN+rVV10", "program": "dft", "energy_above_hull_meV_per_atom": 26, "magnetic_order": "none"}, "notes_on_the_results": {"notes": ["The second strongest line, at 253 cm⁻¹, is 89% as strong as the strongest, so a small error could make them change places.", "The Born charges, as means over directions and each element's atoms, are −0.57 for W, −0.73 for Mo, 0.46 for Se and 0.25 for S. A line's dipole needn't follow from the mean Born charges, since their principal values run from −1.18 to −0.39 for W.", "The lowest vibration at Γ, at 18 cm⁻¹, is too near zero to tell whether the crystal would distort.", "The remaining notes are on the crystal's structure and ground state.", "The crystal's relaxation began in space group P3m1 with 12 atoms in the primitive cell, and ended within 0.03 Å of the higher symmetry of space group P-6m2.", "At its size, the gap in r²SCAN+rVV10 is typically 20 to 40% too narrow, by our tests, and can be under half the real one."]}, "run_times": {"this_property": ["r²SCAN+rVV10 finite-difference Γ-point phonons with their ground state (12 atoms, 288 k-points): 1.9 min on 16 vCPUs (AMD EPYC).", "r²SCAN DFPT permittivity and Born charges with their ground state (12 atoms, 288 k-points, further k-points of its own for the field's response): 37 s on 16 vCPUs (AMD EPYC).", "Together these used 41 vCPU-minutes."]}}